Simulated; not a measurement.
{"formula": "Tl4SnS3", "space_group": "P4/ncc", "property": "band gap under pressure", "method": {"name": "r²SCAN+rVV10, from cells of slightly less and more volume with the shape and atoms relaxed, at 0 K", "program": "dft", "known_error": "In our tests of r²SCAN on nine mostly stiff crystals without moments, the gap's dE/d ln V was on average 1.0 eV from the measured one and its dE/dP 7 meV per GPa, though a soft crystal's error per GPa can be many times that."}, "notes": ["Its molecules, chains or layers are only weakly bound to one another, so the modulus, and any slope per GPa, is rough.", "The slopes leave out spin–orbit coupling, which can change them.", "The remaining notes are on the crystal's structure and ground state.", "Without spin–orbit coupling, a narrow gap in r²SCAN+rVV10 of a compound of Sb, Te, Hg or Tl can be too wide as well as too narrow.", "With spin–orbit coupling a gap in r²SCAN+rVV10 is usually too narrow, so it needn't be nearer the real one than the gap without."], "caution": "Some of these results are doubtful; see the notes after them.", "values": {"gap_slope_with_pressure_meV_per_GPa": null, "gap_slope_with_log_volume_eV": null, "least_direct_gap_slope_with_log_volume_eV": null, "hydrostatic_bulk_modulus_GPa": 25.3}, "structure": {"origin_choice": 2, "cell": {"a": 7.972, "c": 13.669}, "sites": [["Tl", "16g", 0.0948, 0.6019, 0.1019], ["Sn", "4c", 0.25, 0.25, 0.24], ["S", "4c", 0.25, 0.25, 0.4234], ["S", "8f", 0.0826, 0.9174, 0.25]], "relaxed_in": "r²SCAN+rVV10", "starting_structure": "a calculated one from the Materials Project"}, "ground_state": {"method": "r²SCAN+rVV10", "program": "dft", "energy_above_hull_meV_per_atom": 28, "band_gap_eV": 0.59, "band_gap_with_spin_orbit_eV": 0.46, "magnetic_order": "none"}, "notes_on_the_results": {"notes": ["With 2% less and more volume (steps of 0.02 in ln V), and the shape and atoms relaxed, the pressure changes by +0.55 and −0.47 GPa, which is a bulk modulus of 25.3 GPa. Each 1% of volume changes a by 0.21% and c by 0.58%.", "The r²SCAN+rVV10 gap changes by −32 meV when squeezed and by +42 meV when stretched. Those make no single slope. The squeezed side alone gives a dE/d ln V of 1.62 eV and the stretched side 2.12, and neither counts as a result.", "The least direct gap changes by −23 meV when squeezed and by +34 meV when stretched. Those make no single slope. The squeezed side alone gives a dE/d ln V of 1.15 eV and the stretched side 1.68, and neither counts as a result.", "A small strain leads to a lower energy, so the structure may be unstable, and these results are for it with its symmetry kept.", "The remaining notes are on the crystal's structure and ground state.", "The ground state's band edges weren't searched for again with spin–orbit coupling, so its gap with that may be too wide."]}, "run_times": {"this_property": ["r²SCAN+rVV10 relaxation in a fixed cell, 5 runs (32 atoms, 75 k-points): from 15 s (2 steps) to 39 s (4 steps) on 16 vCPUs (AMD EPYC), summing to 2.0 min.", "r²SCAN+rVV10 single point with band energies, 3 runs (32 atoms, 36 k-points, bands at 22 k-points): 14 to 21 s each on 16 vCPUs, summing to 51 s.", "Together these used 45 vCPU-minutes."]}}